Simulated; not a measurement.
{"formula": "LaMg6Ag", "space_group": "R-3m", "property": "orbital make-up of the electronic states", "method": {"name": "r²SCAN, with Löwdin's projections of the states", "program": "our DFT code", "known_error": "In our tests on 61 crystals, our DFT code and VASP agreed within 0.05 eV on a centre and 1 point on a share nine times in ten, but another choice of orbitals often changes a share by 10 to 60% of itself, and typically moves a centre by 0.1 eV, or by 0.3 for an early metal's d and 0.7 for a metal's p."}, "notes": ["Our DFT code projects the states on free atoms' orbitals, made orthogonal by Löwdin's method, and our own script averages over energy, so counts and shares are approximate.", "A shell's centre is the mean energy of the middle 80% of its filled states, over all its element's atoms, and its marks are the means around their 10% and 90% points. Its count includes its share of the bonds, so a formally empty shell has one too.", "Energies are from the Fermi level, and states are counted down to −12 eV, or −17 for La 5d. A shell may have gaps between its marks, so its centre is a mean and needn't be a level. Weight in a distant band can pull a mark far out, and the centre too.", "Densities of states are of both spins, and are converged to about 5%, except beside narrow peaks and in dips. Those at the Fermi level are averaged over about 0.1 eV, so beside a steep edge they take in its tail.", "The d shell of La is wide enough to take in part of the neighbours' states, so its weight in the filled states and at the Fermi level can be too high.", "The f shell of La is empty in the free atom, so its count is mixed in from other states, and its weight in the filled states and at the Fermi level depends much on the projection."], "caution": "Some of these results are doubtful; see the notes after them.", "structure": {"cell": {"a": 4.956, "c": 27.255}, "sites": [["La", "3a", 0, 0, 0], ["Mg", "6c", 0, 0, 0.1326], ["Mg", "6c", 0, 0, 0.2508], ["Mg", "6c", 0, 0, 0.3989], ["Ag", "3b", 0, 0, 0.5]], "relaxed_in": "r²SCAN", "starting_structure": "a calculated one from the Alexandria database"}, "values": {"filled_shells": {"La 5d": {"electrons_per_atom": 3.2, "centre_eV": -1.05, "lower_mark_eV": -2.8, "upper_mark_eV": -0.2}, "La 4f": {"electrons_per_atom": 0.1, "centre_eV": -0.78, "lower_mark_eV": -2.3, "upper_mark_eV": -0.1}, "Ag 4d": {"electrons_per_atom": 9.9, "centre_eV": -5.14, "lower_mark_eV": -5.3, "upper_mark_eV": -4.7}}, "states_at_the_fermi_level_per_eV_per_atom": 0.48, "mean_states_per_eV_per_atom_in_ranges_from_the_fermi_level": {"−1.5 to 0 eV": 0.54, "−0.3 to 0 eV": 0.61, "0 to 0.3 eV": 0.41, "0 to 1.5 eV": 0.47}, "shares_at_the_fermi_level_percent": {"La 5d": 46, "La 4f": 2, "Ag 4d": 1, "the rest": 52}, "states_at_the_fermi_level_per_eV_per_atom_of_its_element": {"La 5d": 1.75, "La 4f": 0.069, "Ag 4d": 0.022}}, "ground_state": {"method": "r²SCAN", "program": "our DFT code", "energy_above_hull_meV_per_atom": 84, "magnetic_order": "none"}, "notes_on_the_results": {"notes": ["Within 1.5 eV of the Fermi level the density of states, per eV and atom and averaged over about 0.1 eV, is highest (0.74) at the upper end of that range. Within 1.5 eV of the Fermi level it is lowest (0.32) at +0.55 eV.", "The rest of the states lies in shells that aren't named, such as most elements' outer s, or in no orbital, as between the atoms. At the Fermi level it is so large that the named shells are a poor description. Most metals' empty p shells aren't projected on, so their neighbours' counts and shares take in part of that weight."]}, "run_times": {"this_property": ["Our DFT code, r²SCAN single point with density of states (8 atoms, 9×9×9 k-mesh, 16×16×16 k-mesh for the density of states): 23 s on 16 vCPUs (AMD EPYC)."]}}